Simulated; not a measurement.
{"formula": "Ba2HoCu3O7", "space_group": "Pmmm", "property": "magnetic ground state among collinear orders", "method": {"name": "r²SCAN", "program": "our DFT code", "known_error": "On oxides and halides that come out as metals without a U in our tests, it told rightly whether a magnet has a net moment or is an antiferromagnet in 25 of 44, and gave moments to 32 of 38 that have no magnetic order. Its competing phases and elements may have used one too. Put on one zero, their energies agreed within 0.13 meV per atom in nine of ten, but about one magnetic run in fifty ended in another state."}, "notes": ["The moments are spins alone, and a site's is that within a sphere whose radius is about 0.4 of its atom's shortest bond.", "A label such as Cu2 counts that element's sites, in the structure's order.", "Ho is calculated as trivalent, with its 4f electrons held in the core, so their moment and levels are left out. Its PAW file is pslibrary's, regenerated with an added f projector that was set by agreement with VASP.", "Without a U, r²SCAN can turn an insulating oxide or halide with moments into a metal.", "r²SCAN can give a metal moments that are too large, or that the real one lacks, and can choose the wrong order."], "caution": "Some of these results are doubtful; see the notes after them.", "values": {"magnetic_order_without_4f_moments": "antiferromagnetic", "kind_of_order_is_decided_in_this_method": true, "net_moment_without_4f_moments_μB_per_formula_unit": 0.0, "site_moments_without_4f_moments_μB": {"Cu2": [0.43, -0.43]}, "list_of_orders": [{"order": "the ground state's order (spins opposed in none of the Cu2–Cu2 pairs at 3.35 Å, all at 3.80 Å, all at 3.87 Å and all at 8.27 Å)", "energy_meV_per_magnetic_atom": -19.4}, {"order": "spins opposed in none of the Cu2–Cu2 pairs at 3.35 Å, all at 3.80 Å, all at 3.87 Å and none at 8.27 Å", "energy_meV_per_magnetic_atom": -18.8}, {"order": "parallel spins (0.1 μB on Cu)", "energy_meV_per_magnetic_atom": 0}, {"order": "spins opposed in all of the Cu2–Cu2 pairs at 3.35 Å, none at 3.80 Å, none at 3.87 Å and all at 8.27 Å (0.3 μB on Cu)", "energy_meV_per_magnetic_atom": 14.5}]}, "structure": {"cell": {"a": 3.811, "b": 3.863, "c": 11.622}, "sites": [["Ba", "2q", 0, 0, 0.3174], ["Ho", "1a", 0, 0, 0], ["Cu", "1h", 0.5, 0.5, 0.5], ["Cu", "2t", 0.5, 0.5, 0.1442], ["O", "1d", 0.5, 0, 0.5], ["O", "2r", 0, 0.5, 0.1207], ["O", "2s", 0.5, 0, 0.1211], ["O", "2t", 0.5, 0.5, 0.3408]], "relaxed_in": "r²SCAN", "starting_structure": "a calculated one from the Materials Project"}, "ground_state": {"method": "r²SCAN", "program": "our DFT code", "energy_above_hull_meV_per_atom": 11}, "notes_on_the_results": {"notes": ["By their coarse meshes of k-points, the list's energies can be several meV off.", "Spins are parallel out to 3.35 Å, and opposed in all of the Cu2–Cu2 pairs at 3.81 Å and in all at 3.86 Å. The pairs that O bridges at over 140° are Cu–O–Cu at 3.81 Å (164°) and 3.86 Å (164°), all opposed.", "This is the lowest state found from 11 collinear starts. The list's distances and energies, per magnetic atom, are from rougher runs with fewer k-points, on the structure relaxed from parallel spins. With the two compared states relaxed and with the full k-points, this state lies 21 meV per magnetic atom below the state without moments. The atoms that count as magnetic here are 2/3 of the Cu."]}}